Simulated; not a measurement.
{"formula": "Cr2FeIr", "space_group": "Immm", "property": "Mössbauer parameters", "of": {"nucleus": "193Ir"}, "method": {"name": "r²SCAN", "program": "dft", "known_error": "These runs use the DFT code's usual PAW data, as the ground state did."}, "notes": ["The hyperfine field rests on the calculated magnetic order, leaves out its orbital and dipolar parts, which can be as large, and isn't given as a value. It has hardly been tested at this nucleus, and may be several times off.", "Spin–orbit coupling is left out, which can move the gradients at and beside Ir. In our tests it moved some heavy elements' by next to nothing, and Bi's in Bi₂Se₃ by over half.", "The gradients are those of the magnetic state, whose order, uneven filling of the orbitals or slight distortion can give a site a gradient or an asymmetry that the structure's symmetry forbids.", "The remaining notes are on the crystal's structure and ground state.", "r²SCAN puts the magnetic metals Cr, Fe and Co too low in energy beside many of their compounds, so one that has been made can seem unstable, most of all where that element is among its competing phases.", "r²SCAN can give a metal moments that are too large, or that the real one lacks, and can choose the wrong order.", "r²SCAN's large moments on Cr made several metals' volumes over 5% too large in our tests."], "values": {"sites": {"Ir": {"isomer_shift_mm_per_s": 1.19, "quadrupole_splitting_mm_per_s": 0.87, "Vzz_1e21_V_per_m2": 5.19, "asymmetry": 0.74, "Vzz_axis": "along a", "contact_hyperfine_field_T": null}}}, "structure": {"cell": {"a": 3.545, "b": 3.777, "c": 7.945}, "sites": [["Cr", "4i", 0, 0, 0.2439], ["Fe", "2b", 0, 0.5, 0.5], ["Ir", "2d", 0.5, 0, 0.5]], "relaxed_in": "r²SCAN", "starting_structure": "a calculated one from the Alexandria database"}, "ground_state": {"method": "r²SCAN", "program": "dft", "energy_above_hull_meV_per_atom": 101, "magnetic_order": "antiferromagnetic"}, "notes_on_the_results": {"notes": ["The parameters are for atoms at rest. Velocities are for the γ ray of 73 keV. The splitting has the sign of eQVzz, for the ground level's tabulated quadrupole moment Q of +751 mb (Stone, IAEA, INDC(NDS)-0833, 2021).", "At Ir the calculation gives a contact hyperfine field of size 51.8 T.", "By Löwdin's projections in the DFT code, Ir's d orbitals hold 8.08 electrons, and dxy + dx²−y² − (dxz + dyz)/2 − dz² is 0.00, with z along the axis of Vzz. These counts move charge from anions to cations, so they compare only between sites with like neighbours, and to about 0.03 electron. A positive imbalance makes Vzz more positive, but uneven p orbitals, which aren't counted, often outweigh it.", "The isomer shift is against Ir metal, from the density at the nucleus by a straight line that is fitted to the measured shifts of 7 sites. So few sites make the known error itself unsure, and five of them are complex ions, which we calculated in salts of our own choice.", "The remaining notes are on the crystal's structure and ground state.", "The crystal's relaxation began in space group I4/mmm with 4 atoms in the primitive cell, and didn't keep that symmetry."]}, "run_times": {"this_property": ["r²SCAN single point with electric field gradients (8 atoms, 3,744 k-points, spin-polarised): 39 s on 16 vCPUs (Intel Xeon).", "r²SCAN single point with electric field gradients on a coarser k-mesh as a check (8 atoms, 1,716 k-points, spin-polarised): 52 s on 16 vCPUs (Intel Xeon).", "r²SCAN single point (8 atoms, 784 k-points, spin-polarised): 45 s on 16 vCPUs (AMD EPYC).", "Together these used 36 vCPU-minutes."]}}